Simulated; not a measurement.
{"formula": "KFeO2", "space_group": "Pbca", "property": "a calculation that gave no result", "of": "relaxed structure and ground state", "method": {"name": "r²SCAN", "program": "ABINIT 10.8.3", "in_general": "The crystal is relaxed with density functional theory in ABINIT, a plane-wave PAW code, using r²SCAN, a meta-GGA functional, with spin. DFT starts from a learned potential's guess (PET-MAD or PET-OMat) where that lies near the starting structure, and from the starting structure too where the guess goes far. A few collinear magnetic orders are tried wherever a moment survives, and the relaxation keeps the starting symmetry unless such an order lowers it. All this is at 0 K, for perfectly ordered crystals, without zero-point energy, spin–orbit coupling, a Hubbard U or long-range dispersion forces. ABINIT's PAW files are the JTH set, which was made with PBE."}, "notes": ["Its times may leave out other runs that it had begun."], "structure": {"relaxed_in": null, "starting_structure": "a measured one from the Crystallography Open Database", "before_relaxation": {"space_group": "Pbca", "cell": {"a": 5.577, "b": 11.227, "c": 15.89}, "sites": [["K", "8c", 0.184, 0.238, 0.18], ["K", "8c", 0.242, 0.008, 0.572], ["Fe", "8c", 0.215, 0.237, 0.435], ["Fe", "8c", 0.243, 0.506, 0.817], ["O", "8c", 0.068, 0.519, 0.216], ["O", "8c", 0.091, 0.711, 0.017], ["O", "8c", 0.157, 0.584, 0.404], ["O", "8c", 0.218, 0.169, 0.839]]}}, "notes_on_the_results": {"notes": ["It was stopped before it finished."]}, "run_times": {"this_calculation": ["The learned potential PET-OMat, first guess at the structure, which DFT may not use (64 atoms): 15 s on 4 vCPUs (AMD EPYC).", "ABINIT, r²SCAN single point, 2 runs (64 atoms, 6 k-points, spin-polarised, light settings): 76 to 80 min each on 16 vCPUs (AMD EPYC).", "The learned potential PET-OMat, finite-difference Hessian to precondition DFT's relaxation, 2 runs (64 atoms): 13 to 16 s each on 4 vCPUs (Intel Xeon).", "ABINIT, r²SCAN relaxation, unfinished, 2 runs (64 atoms, 6 k-points, spin-polarised): 8.0 h each on 16 vCPUs (AMD EPYC).", "Together these used 298 vCPU-hours."]}}